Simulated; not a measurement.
{"formula": "Nb5Rh6Au", "space_group": "Immm", "property": "orbital make-up of the electronic states", "method": {"name": "r²SCAN, with Löwdin's projections of the states", "program": "our DFT code", "known_error": "In our tests on 61 crystals, our DFT code and VASP agreed within 0.05 eV on a centre and 1 point on a share nine times in ten, but another choice of orbitals often changes a share by 10 to 60% of itself, and typically moves a centre by 0.1 eV, or by 0.3 for an early metal's d and 0.7 for a metal's p."}, "notes": ["Our DFT code projects the states on free atoms' orbitals, made orthogonal by Löwdin's method, and our own script averages over energy, so counts and shares are approximate.", "A shell's centre is the mean energy of the middle 80% of its filled states, over all its element's atoms, and its marks are the means around their 10% and 90% points. Its count includes its share of the bonds, so a formally empty shell has one too.", "Energies are from the Fermi level, and states are counted down to −12 eV, or −17 for Nb 4d. A shell may have gaps between its marks, so its centre is a mean and needn't be a level. Weight in a distant band can pull a mark far out, and the centre too.", "Densities of states are of both spins, and are converged to about 5%, except beside narrow peaks and in dips. Those at the Fermi level are averaged over about 0.1 eV, so beside a steep edge they take in its tail.", "The rest of the states lies in shells that aren't named, such as most elements' outer s, or in no orbital, as between the atoms. Most metals' empty p shells aren't projected on, so their neighbours' counts and shares take in part of that weight.", "These states are calculated without spin–orbit coupling, which would split Au 5d."], "structure": {"cell": {"a": 4.043, "b": 7.643, "c": 12.086}, "sites": [["Nb", "2a", 0, 0, 0], ["Nb", "4i", 0, 0, 0.3304], ["Nb", "4j", 0.5, 0, 0.1553], ["Rh", "4h", 0, 0.2463, 0.5], ["Rh", "8l", 0, 0.2523, 0.1689], ["Au", "2d", 0.5, 0, 0.5]], "relaxed_in": "r²SCAN", "starting_structure": "a calculated one from the Alexandria database"}, "values": {"filled_shells": {"Nb 4d": {"electrons_per_atom": 4.1, "centre_eV": -2.55, "lower_mark_eV": -5.0, "upper_mark_eV": -0.4}, "Rh 4d": {"electrons_per_atom": 8.2, "centre_eV": -2.87, "lower_mark_eV": -4.8, "upper_mark_eV": -1.0}, "Au 5d": {"electrons_per_atom": 9.5, "centre_eV": -5.25, "lower_mark_eV": -6.1, "upper_mark_eV": -2.3}}, "states_at_the_fermi_level_per_eV_per_atom": 0.69, "mean_states_per_eV_per_atom_in_ranges_from_the_fermi_level": {"−1.5 to 0 eV": 0.99, "−0.3 to 0 eV": 0.84, "0 to 0.3 eV": 0.59, "0 to 1.5 eV": 0.74}, "shares_at_the_fermi_level_percent": {"Nb 4d": 51, "Rh 4d": 35, "Au 5d": 2, "the rest": 12}, "states_at_the_fermi_level_per_eV_per_atom_of_its_element": {"Nb 4d": 0.84, "Rh 4d": 0.48, "Au 5d": 0.19}}, "ground_state": {"method": "r²SCAN", "program": "our DFT code", "energy_above_hull_meV_per_atom": 30, "magnetic_order": "none"}, "notes_on_the_results": {"notes": ["Within 1.5 eV of the Fermi level the density of states, per eV and atom and averaged over about 0.1 eV, is highest (1.28) at the lower end of that range. Within 1.5 eV of the Fermi level it is lowest (0.57) at +0.15 eV."]}, "run_times": {"this_property": ["Our DFT code, r²SCAN single point with density of states (12 atoms, 10×10×10 k-mesh, 18×18×18 k-mesh for the density of states): 1.8 min on 16 vCPUs (AMD EPYC)."]}}